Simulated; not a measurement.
{"formula": "Sc5Zr3", "space_group": "Pmn2_1", "property": "magnetic moments under pressure", "method": {"name": "r²SCAN, from cells of slightly less and more volume with the shape and atoms relaxed, at 0 K", "program": "dft", "known_error": "In our tests of r²SCAN on three strongly magnetic metals, the net moment's fall with pressure was within 12% of the measured one in two of them, but three times too small in YFe₂, and in 29 crystals whose d ln m/d ln V was 1 or more, another meta-GGA found no magnetic order in half, and typically differed by a factor of two in the rest."}, "caution": "The crystal's structure or ground state is in some doubt; see the notes after the results.", "values": {"log_moment_slope_with_log_volume": 0.93, "hydrostatic_bulk_modulus_GPa": 69.1}, "structure": {"cell": {"a": 10.286, "b": 6.629, "c": 5.673}, "sites": [["Sc", "2a", 0, 0.1223, 0], ["Sc", "2a", 0, 0.3699, 0.4888], ["Sc", "2a", 0, 0.6334, 0.9885], ["Sc", "4b", 0.2446, 0.6298, 0.3362], ["Zr", "2a", 0, 0.8825, 0.4989], ["Zr", "4b", 0.2506, 0.1165, 0.326]], "relaxed_in": "r²SCAN", "starting_structure": "a guess, made by putting other elements into another crystal's structure, and relaxing or resizing it with learned potentials"}, "ground_state": {"method": "r²SCAN", "program": "dft", "energy_above_hull_meV_per_atom": 18, "magnetic_order": "antiferromagnetic", "kind_of_order_is_decided_in_this_method": false}, "notes_on_the_results": {"notes": ["With 2% less and more volume (steps of 0.02 in ln V), and the shape and atoms relaxed, in the same magnetic order, the pressure changes by +1.43 and −1.33 GPa, which is a bulk modulus of 69.1 GPa. Each 1% of volume changes a by 0.34%, b by 0.35% and c by 0.30%.", "The integral of the spin density's size, which is 0.14 μB per atom, changes by −1.79% when squeezed and by +1.91% when stretched, so d ln m/d ln V is 0.93.", "The remaining notes are on the crystal's structure and ground state.", "The magnetic order is undecided, since the lowest states are too close to rank with confidence. DFT often gives a metal weak moments that the real one lacks, so this one's may not be real."]}, "run_times": {"this_property": ["r²SCAN relaxation in a fixed cell, 7 runs (32 atoms, 120 k-points, spin-polarised): from 7.1 min (1 step) to 31 min (4 steps) on 16 vCPUs (Intel Xeon), summing to 94 min."]}}